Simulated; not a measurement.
{"formula": "Sr2AgAs", "space_group": "Amm2", "property": "electric field gradients and quadrupole couplings", "method": {"name": "r²SCAN+rVV10", "program": "dft", "known_error": "In our tests on 74 crystals, 83 quadrupole couplings of various elements lay typically 10% from the measured ones, and within 25% four times in five, though small ones can be far off."}, "notes": ["The gradients are for atoms at rest. Vzz is the tensor's principal value of largest size. A coupling is the size of eQVzz/h, for the isotope's tabulated quadrupole moment Q (Stone, IAEA, INDC(NDS)-0833, 2021). A site's number counts its element's sites in the structure's order."], "caution": "Some of these results are doubtful; see the notes after them.", "structure": {"cell": {"a": 4.568, "b": 4.344, "c": 11.686}, "sites": [["Sr", "2a", 0, 0, 0], ["Sr", "2b", 0.5, 0, 0.2749], ["Ag", "2a", 0, 0, 0.7092], ["As", "2b", 0.5, 0, 0.5569]], "relaxed_in": "r²SCAN+rVV10", "starting_structure": "a calculated one from the Alexandria database"}, "values": {"sites": {"Sr1": {"Vzz_1e21_V_per_m2": 4.5, "asymmetry": 0.01, "isotope": "87Sr", "quadrupole_coupling_size_MHz": 33.2, "highest_NQR_line_MHz": 5.53}, "Sr2": {"Vzz_1e21_V_per_m2": -2.27, "asymmetry": 0.19, "isotope": "87Sr", "quadrupole_coupling_size_MHz": 16.7, "highest_NQR_line_MHz": 2.78}, "Ag": {"Vzz_1e21_V_per_m2": 14.9, "asymmetry": 0.24}, "As": {"Vzz_1e21_V_per_m2": -8.82, "asymmetry": 0.07, "Vzz_axis": "along b", "isotope": "75As", "quadrupole_coupling_size_MHz": 66.3, "highest_NQR_line_MHz": 33.2}}}, "ground_state": {"method": "r²SCAN+rVV10", "program": "dft", "energy_above_hull_meV_per_atom": 111, "magnetic_order": "none"}, "notes_on_the_results": {"notes": ["By Löwdin's projections, As's p orbital along the axis of Vzz holds 1.42 electrons, and the two across it 1.34 each on average. These counts move charge from anions to cations, so they compare only between sites with like neighbours, and to about 0.03 electron. In our tests an imbalance of under 0.2 electron followed the gradient poorly.", "At Sr1, Sr2 and Ag, a coarser mesh of k-points may change the gradient by up to a quarter, or by 0.04 × 10²¹ V/m² where it is small.", "The remaining notes are on the crystal's structure and ground state.", "The ground state's bands, in r²SCAN+rVV10, touch or overlap only slightly, and that functional can close a real gap."]}, "run_times": {"this_property": ["r²SCAN+rVV10 single point with electric field gradients, 2 runs (4 atoms): 12 s (3,600 k-points) and 51 s (9,000 k-points) on 16 vCPUs.", "r²SCAN+rVV10 single point (4 atoms, 1,920 k-points): 17 s on 16 vCPUs (AMD EPYC).", "Together these used 21 vCPU-minutes."]}}